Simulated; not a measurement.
{"formula": "AgAsSe2", "space_group": "R-3m", "property": "Bader charges", "method": {"name": "r²SCAN, with Bader's analysis of the density", "program": "our DFT code", "known_error": "In our tests on over 100 crystals, our DFT code's and VASP's mean charges of an element differed by 0.01 e in the median, and by about 0.3 e at most, in perchlorates, where our DFT code's match a calculation with all the electrons."}, "notes": ["A Bader charge is not an oxidation state: in a salt it's usually smaller, and in an alloy it also counts how the atoms share the space.", "Our own script averages the atoms' charges, and gives any maximum of the density on a bond between two like atoms of a non-metal or metalloid to those atoms.", "The remaining notes are on the crystal's structure and ground state.", "A real form can lie above another if it is made at high pressure or temperature. DFT can also misrank two forms, as r²SCAN puts rutile above anatase, and hcp Co above bcc.", "r²SCAN puts Cu's and Ag's filled d levels too high, so such a compound's gap is typically 0.6 to 1.1 eV too narrow, and can close."], "caution": "The crystal's structure or ground state is in some doubt; see the notes after the results.", "values": {"mean_charges_e": {"Ag": 0.4, "As": 0.62, "Se": -0.51}, "mean_basin_volumes_Å3": {"Ag": 19.2, "As": 17.8, "Se": 24.4}}, "structure": {"cell": {"a": 3.893, "c": 19.609}, "sites": [["Ag", "3a", 0, 0, 0], ["As", "3b", 0, 0, 0.5], ["Se", "6c", 0, 0, 0.2455]], "relaxed_in": "r²SCAN", "starting_structure": "a measured one from the Crystallography Open Database"}, "ground_state": {"method": "r²SCAN", "program": "our DFT code", "energy_above_hull_meV_per_atom": 69, "magnetic_order": "none"}, "notes_on_the_results": {"notes": ["The remaining notes are on the crystal's structure and ground state.", "The crystal lies 69 meV per atom above another structure of this formula, one built by analogy with a form of AgAsS₂, in space group R-3."]}, "run_times": {"this_property": ["Our DFT code, r²SCAN single point with Bader charges (4 atoms, 500 k-points): 7 s on 4 vCPUs (AMD EPYC)."]}}